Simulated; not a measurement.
{"formula": "In2AlP3", "space_group": "I-4m2", "property": "shifts of the vibrations at Γ with pressure", "method": {"name": "harmonic modes at Γ, from force constants by perturbation theory in r²SCAN, in cells with 2% less and more volume, with the shape and atoms relaxed", "program": "The DFT code, with our own scripts for the modes and their slopes", "known_error": "In our tests on 14 insulators without moments, half of 62 measured slopes, all under 10 cm⁻¹ per GPa, were met within 0.4, and nine in ten within 1.1."}, "notes": ["A Grüneisen parameter is −d ln ν/d ln V, and a slope is that times the frequency over the bulk modulus, both at zero pressure and 0 K.", "In our tests, two codes' Grüneisen parameters differed by up to 0.15 for lines above 170 cm⁻¹, and mostly by up to 0.4 for those from 90 to 150, and none under 90 was compared. For a line near 90 cm⁻¹ that pressure softens fast, they were −5.9 and −4.4.", "Polar modes are taken at their transverse frequencies.", "The remaining notes are on the crystal's structure and ground state.", "The gap in r²SCAN is typically 20 to 30% too narrow, by our tests."], "structure": {"cell": {"a": 4.067, "c": 17.308}, "sites": [["In", "4e", 0, 0, 0.3377], ["Al", "2a", 0, 0, 0], ["P", "2c", 0, 0.5, 0.25], ["P", "4f", 0, 0.5, 0.5737]], "relaxed_in": "r²SCAN", "starting_structure": "a calculated one, made by putting other elements into a structure from the Materials Project or the Crystallography Open Database and relaxing it with the learned potential PET-OMat"}, "values": {"highest_mode_slope_cm-1_per_GPa": 5.4, "highest_mode_gruneisen_parameter": 0.99, "least_gruneisen_parameter_of_modes_from_50_cm-1": -1.0, "modes": [{"frequency_cm-1": 68, "symmetry": "E", "allowed_in": "Raman and infrared", "gruneisen_parameter": -1.0, "slope_cm-1_per_GPa": -0.9, "kinetic_energy_and_motion": "In 86%"}, {"frequency_cm-1": 112, "symmetry": "E", "allowed_in": "Raman and infrared", "gruneisen_parameter": -0.7, "slope_cm-1_per_GPa": -1.0, "kinetic_energy_and_motion": "P 41%, Al 41%, In 18%"}, {"frequency_cm-1": 155, "symmetry": "A1", "allowed_in": "Raman", "gruneisen_parameter": 1.1, "slope_cm-1_per_GPa": 2.2, "kinetic_energy_and_motion": "In 91%"}, {"frequency_cm-1": 226, "symmetry": "B2", "allowed_in": "Raman and infrared", "gruneisen_parameter": 1.2, "slope_cm-1_per_GPa": 3.6, "kinetic_energy_and_motion": "P 48%, Al 30%, In 23%"}, {"frequency_cm-1": 310, "symmetry": "E", "allowed_in": "Raman and infrared", "gruneisen_parameter": 1.23, "slope_cm-1_per_GPa": 5.0, "kinetic_energy_and_motion": "P 83%, In 17%; stretches In–P"}, {"frequency_cm-1": 316, "symmetry": "E", "allowed_in": "Raman and infrared", "gruneisen_parameter": 1.32, "slope_cm-1_per_GPa": 5.5, "kinetic_energy_and_motion": "P 87%; stretches In–P"}, {"frequency_cm-1": 329, "symmetry": "B2", "allowed_in": "Raman and infrared", "gruneisen_parameter": 1.28, "slope_cm-1_per_GPa": 5.6, "kinetic_energy_and_motion": "P 85%; stretches In–P"}, {"frequency_cm-1": 340, "symmetry": "A1", "allowed_in": "Raman", "gruneisen_parameter": 1.11, "slope_cm-1_per_GPa": 5.0, "kinetic_energy_and_motion": "P 91%; stretches In–P"}, {"frequency_cm-1": 402, "symmetry": "E", "allowed_in": "Raman and infrared", "gruneisen_parameter": 1.69, "slope_cm-1_per_GPa": 9.0, "kinetic_energy_and_motion": "Al 51%, P 49%; stretches Al–P"}, {"frequency_cm-1": 413, "symmetry": "B2", "allowed_in": "Raman and infrared", "gruneisen_parameter": 0.99, "slope_cm-1_per_GPa": 5.4, "kinetic_energy_and_motion": "Al 59%, P 40%; stretches Al–P"}], "bulk_modulus_GPa": 75, "percent_change_of_axes_for_1_percent_of_volume": {"a": 0.33, "c": 0.34}}, "ground_state": {"method": "r²SCAN", "program": "dft", "energy_above_hull_meV_per_atom": 15, "magnetic_order": "none"}, "notes_on_the_results": {"notes": ["A separate calculation of its harmonic spectrum, by frozen waves, found no imaginary mode at its own wavevectors."]}, "run_times": {"this_property": ["r²SCAN relaxation in a fixed cell, 5 runs (6 atoms, 243 k-points): from 11 s (2 steps) to 15 s (4 steps) on 4 vCPUs (AMD EPYC), summing to 63 s.", "r²SCAN DFPT Γ-point phonons with their ground state, 3 runs (6 atoms, 100 k-points): 23 to 24 s each on 4 vCPUs (AMD EPYC), summing to 70 s.", "Together these used 8.9 vCPU-minutes."]}}